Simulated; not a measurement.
{"material": "amorphous SiO₂/largely crystalline HfO₂ with an oxide layer of 50% Ag and 50% Tl", "family": "dipole layers between amorphous silica and largely crystalline hafnia", "design": {"dopant": "Ag", "codopant": "Tl", "share": 50}, "added_cations_1e14_per_cm2": {"Ag": 3.63, "Tl": 3.63}, "method": "Learned potentials made this structure. NEP89 quenched the two films, and PET-MAD relaxed them, and then, with every mass set to 25 u, melted the middle of the stack at 5000 K, held it at 3200 K for 4.5 ps, cooled it to 1400 K in 9 ps and then to 100 K, and relaxed it. r²SCAN at 500 eV (PAW, Γ point, dipole correction) then relaxed it for up to 12 steps, towards 0.12 eV/Å. Atoms tagged 0 stayed where the potentials put them, and those tagged 2 moved as one body. The undoped stacks' and crystalline oxides' values were calculated beforehand in the DFT code, with the same PAW files. A threshold shift is the vacuum step of a blank, which is the same stack with a layer of HfO₂, less this stack's.", "check_against_measurements": "This method missed its check: for six elements, differences between mean shifts were 0.32 V off, where 0.25 was allowed and predicting no change gives 0.44. That supports a large change's direction, and not its size. The other quantities are unchecked. No measured shift was compared for Ag. No measured shift was compared for Tl.", "limits": "There is no silicon channel, gate metal or fixed charge, and the layer was put at the interface by hand. The potentials have no explicit long-range electrostatics. PET-MAD's energies favour large dipoles more than r²SCAN's do, so it probably exaggerates differences between layers. The slab's free faces can set its gap. The melt's height is fixed by an assumed volume for each oxide, which the added thickness mostly repeats.", "note": "This is one small glass. Its step scatters from glass to glass by 0.6 to 1.2 V, depending on the layer, so only the mean of many is a prediction. A state's shares are as the DFT code divides it among the atoms, and another division would give other shares.", "zero_of_the_shifts": "The blank only adds HfO₂ to HfO₂, which should shift nothing, yet its vacuum step lies 0.26 ± 0.05 V from that of the stack with no layer, for an unknown cause. So the zero of these shifts is unsure by about that much, and those from the blank were mostly more negative than the measured ones.", "threshold_shift_of_all_cells_V": {"mean": -0.949, "standard_error": 0.081, "cells": 123, "mean_from_the_stack_with_no_layer": -0.672}, "r2SCAN": {"vacuum_step_hafnia_less_silica_eV": 0.064, "slab_gap_eV": 2.239, "highest_filled_state_shares": {"O": 0.56, "Si": 0.0, "Hf": 0.04, "Tl": 0.08, "Ag": 0.33}, "lowest_empty_state_shares": {"O": 0.29, "Si": 0.02, "Hf": 0.02, "Tl": 0.24, "Ag": 0.42}, "threshold_shift_V": -1.119, "largest_force_left_eV_per_angstrom": 0.112, "dopants": {"Ag": {"effective_coordination_number": 2.49, "oxygen_bond_angstrom": 2.229, "share_of_its_oxygens_on_Si": 0.36, "share_of_its_oxygens_on_Hf": 0.73}, "Tl": {"effective_coordination_number": 3.38, "oxygen_bond_angstrom": 2.621, "share_of_its_oxygens_on_Si": 0.36, "share_of_its_oxygens_on_Hf": 0.79}}, "Si_O_Si_bridges": 45, "oxygens_on_one_Si": 6, "O_O_bonds": 0}, "structure_from_the_learned_potentials": {"cell_angstrom": [10.5, 10.5, 29.0], "elements": "O Si O O O Si Si Si Si O O Si O O Si O O Si O O O Si O O O O O Si Si Si O O O O O Si O Si O Si O O O Si Si O O O Si Si O O Si O Si O O O O O O Si O O Si O O O O O O Si Hf O O Hf O Hf O Hf O O Hf O Hf O O O O O Hf Hf Hf O O Hf O O O Hf O Hf O Hf O O O O Hf Hf Hf Hf O Hf O O O Hf O O O O O Hf O Hf O O O O Hf O O O O Hf O O O O O Hf O O Tl Ag Tl Ag O Ag Ag O Tl O O Tl", "tags": "000101101000011110101101111000110100010111000001100111101000011001010111222211211122221111112221221122221111221112222112212122111112211121222211111111111111", "positions_angstrom": [[9.705, 2.914, 5.361], [5.353, 4.503, 6.772], [2.316, 9.972, 5.886], [6.129, 3.481, 10.639], [0.91, 6.389, 7.702], [8.682, 7.173, 13.855], [8.012, 9.181, 11.745], [0.956, 6.766, 6.102], [2.404, 7.715, 11.439], [6.154, 0.969, 7.967], [7.594, 1.298, 5.799], [10.492, 2.656, 8.511], [0.578, 3.699, 7.416], [5.852, 8.194, 9.439], [4.663, 2.787, 10.947], [1.73, 7.497, 9.983], [2.115, 10.359, 10.449], [9.18, 1.547, 6.138], [5.196, 10.37, 10.342], [6.654, 5.392, 6.393], [0.309, 0.836, 12.153], [3.802, 1.668, 13.668], [1.204, 1.643, 8.889], [1.577, 8.797, 12.358], [8.882, 8.576, 12.948], [8.299, 8.269, 10.4], [1.077, 4.015, 12.178], [7.882, 5.614, 7.398], [3.874, 9.891, 6.422], [2.011, 6.292, 8.887], [7.184, 7.359, 14.511], [6.692, 6.031, 10.266], [5.508, 2.968, 6.255], [2.439, 6.214, 12.07], [10.183, 0.298, 5.788], [0.75, 9.684, 6.351], [4.953, 0.424, 5.72], [7.254, 7.399, 9.525], [9.308, 1.839, 7.736], [2.215, 4.725, 11.342], [8.276, 0.327, 11.593], [3.65, 4.004, 11.235], [0.666, 5.363, 5.279], [6.073, 1.426, 6.402], [3.725, 6.947, 6.585], [9.153, 5.271, 6.553], [5.13, 4.514, 8.393], [1.86, 4.93, 9.727], [9.642, 1.025, 10.992], [10.303, 4.247, 6.095], [4.221, 5.457, 6.127], [9.706, 2.524, 10.152], [1.018, 0.087, 9.268], [10.047, 10.418, 9.91], [6.338, 4.619, 9.526], [3.804, 10.355, 7.987], [2.745, 0.549, 13.054], [2.442, 7.147, 5.649], [4.506, 8.368, 6.348], [0.769, 9.697, 7.984], [0.193, 8.203, 5.885], [5.302, 8.856, 10.83], [4.683, 1.068, 14.895], [7.91, 7.113, 8.049], [4.909, 0.551, 8.936], [3.946, 8.215, 11.371], [7.689, 4.542, 8.619], [4.296, 1.954, 9.601], [3.37, 6.848, 8.181], [4.745, 2.023, 12.375], [9.214, 5.87, 13.106], [1.674, 10.419, 12.039], [0.927, 6.588, 23.282], [0.918, 2.586, 21.714], [0.926, 5.111, 21.898], [4.425, 1.334, 23.295], [9.744, 3.303, 19.897], [7.804, 8.147, 16.282], [2.676, 5.437, 23.714], [0.884, 7.594, 19.655], [4.41, 1.027, 17.91], [0.615, 0.824, 18.685], [6.174, 3.997, 22.188], [6.176, 0.186, 23.721], [0.923, 1.331, 23.294], [7.922, 10.364, 21.9], [6.092, 3.825, 20.009], [2.588, 8.991, 20.089], [4.304, 9.062, 18.189], [6.159, 6.412, 19.835], [6.054, 5.1, 18.255], [4.436, 2.472, 19.538], [7.925, 6.587, 23.285], [4.421, 7.835, 21.707], [0.925, 10.366, 21.893], [7.902, 7.448, 19.632], [2.673, 2.628, 23.669], [7.92, 2.587, 21.709], [1.902, 3.007, 17.574], [1.18, 2.599, 19.513], [6.177, 7.877, 23.662], [7.924, 1.336, 23.293], [4.426, 10.362, 21.906], [2.675, 3.996, 22.193], [7.865, 8.901, 18.284], [6.109, 1.296, 19.763], [2.763, 3.754, 20.093], [7.478, 6.524, 17.551], [6.174, 9.249, 22.19], [9.674, 9.252, 22.179], [3.417, 2.221, 16.452], [4.313, 7.521, 19.515], [7.648, 3.792, 17.943], [4.425, 6.582, 23.29], [2.668, 7.88, 23.66], [9.667, 2.632, 23.671], [7.92, 7.837, 21.7], [2.608, 10.287, 18.443], [0.992, 8.756, 17.964], [9.676, 5.442, 23.712], [4.424, 5.111, 21.899], [8.149, 0.95, 18.376], [9.675, 7.882, 23.65], [6.105, 10.219, 18.433], [4.421, 2.583, 21.709], [2.673, 9.248, 22.185], [2.782, 1.242, 19.828], [9.514, 7.345, 15.27], [2.506, 6.516, 19.523], [6.112, 8.978, 20.052], [9.63, 10.087, 18.241], [9.676, 0.188, 23.71], [6.175, 5.436, 23.713], [9.68, 6.494, 19.416], [2.41, 0.453, 16.471], [7.811, 2.585, 19.505], [2.67, 0.185, 23.713], [9.215, 9.72, 16.3], [7.924, 5.114, 21.897], [0.927, 7.836, 21.696], [6.172, 2.628, 23.664], [9.673, 3.999, 22.193], [4.68, 3.527, 17.703], [9.694, 9.046, 20.054], [4.231, 9.006, 15.337], [9.241, 4.424, 11.461], [7.255, 1.098, 15.099], [2.557, 5.149, 17.712], [6.378, 9.638, 16.389], [1.112, 7.364, 16.142], [0.596, 10.38, 15.506], [3.029, 2.837, 14.508], [0.925, 5.253, 14.157], [4.536, 6.337, 17.844], [6.416, 8.92, 12.01], [9.67, 4.95, 17.369]]}, "structure_after_r2SCAN": {"cell_angstrom": [10.5, 10.5, 29.0], "elements": "O Si O O O Si Si Si Si O O Si O O Si O O Si O O O Si O O O O O Si Si Si O O O O O Si O Si O Si O O O Si Si O O O Si Si O O Si O Si O O O O O O Si O O Si O O O O O O Si Hf O O Hf O Hf O Hf O O Hf O Hf O O O O O Hf Hf Hf O O Hf O O O Hf O Hf O Hf O O O O Hf Hf Hf Hf O Hf O O O Hf O O O O O Hf O Hf O O O O Hf O O O O Hf O O O O O Hf O O Tl Ag Tl Ag O Ag Ag O Tl O O Tl", "tags": "000101101000011110101101111000110100010111000001100111101000011001010111222211211122221111112221221122221111221112222112212122111112211121222211111111111111", "positions_angstrom": [[9.705, 2.914, 5.361], [5.353, 4.503, 6.772], [2.316, 9.972, 5.886], [6.206, 3.43, 10.59], [0.91, 6.389, 7.702], [8.706, 6.977, 13.682], [8.016, 9.139, 11.752], [0.956, 6.766, 6.102], [2.4, 7.66, 11.435], [6.154, 0.969, 7.967], [7.594, 1.298, 5.799], [10.492, 2.656, 8.511], [0.578, 3.699, 7.416], [5.853, 8.214, 9.419], [4.719, 2.798, 10.9], [1.714, 7.477, 9.98], [2.104, 10.307, 10.407], [9.18, 1.547, 6.138], [5.167, 10.365, 10.345], [6.654, 5.392, 6.393], [0.326, 0.785, 12.136], [3.813, 1.59, 13.573], [1.204, 1.643, 8.889], [1.565, 8.746, 12.335], [8.896, 8.481, 12.918], [8.292, 8.269, 10.381], [1.267, 3.797, 12.07], [7.882, 5.614, 7.398], [3.874, 9.891, 6.422], [2.011, 6.292, 8.887], [7.167, 7.07, 14.246], [6.658, 6.039, 10.247], [5.508, 2.968, 6.255], [2.435, 6.15, 12.035], [10.183, 0.298, 5.788], [0.75, 9.684, 6.351], [4.953, 0.424, 5.72], [7.244, 7.4, 9.518], [9.308, 1.839, 7.736], [2.3, 4.674, 11.272], [8.29, 0.287, 11.616], [3.797, 4.099, 11.118], [0.666, 5.363, 5.279], [6.073, 1.426, 6.402], [3.725, 6.947, 6.585], [9.153, 5.271, 6.553], [5.13, 4.514, 8.393], [1.882, 4.908, 9.68], [9.641, 0.99, 11.001], [10.303, 4.247, 6.095], [4.221, 5.457, 6.127], [9.704, 2.492, 10.149], [1.005, 0.088, 9.259], [10.03, 10.416, 9.885], [6.344, 4.616, 9.524], [3.804, 10.355, 7.987], [2.818, 0.453, 12.929], [2.442, 7.147, 5.649], [4.506, 8.368, 6.348], [0.769, 9.697, 7.984], [0.193, 8.203, 5.885], [5.292, 8.847, 10.822], [4.652, 0.968, 14.804], [7.91, 7.113, 8.049], [4.909, 0.551, 8.936], [3.941, 8.174, 11.342], [7.689, 4.542, 8.619], [4.304, 1.96, 9.57], [3.37, 6.848, 8.181], [4.756, 2.041, 12.323], [9.312, 5.789, 12.836], [1.681, 10.358, 11.995], [0.747, 6.226, 23.054], [0.739, 2.224, 21.486], [0.747, 4.75, 21.671], [4.245, 0.972, 23.067], [9.555, 2.971, 19.661], [7.654, 7.822, 16.07], [2.497, 5.076, 23.487], [0.709, 7.243, 19.437], [4.22, 0.686, 17.74], [0.435, 0.5, 18.459], [5.995, 3.636, 21.96], [5.997, -0.176, 23.493], [0.744, 0.969, 23.066], [7.743, 10.003, 21.672], [5.917, 3.473, 19.788], [2.428, 8.636, 19.86], [4.124, 8.718, 17.947], [5.982, 6.058, 19.612], [5.872, 4.754, 18.04], [4.252, 2.122, 19.352], [7.746, 6.225, 23.057], [4.242, 7.473, 21.479], [0.745, 10.004, 21.665], [7.724, 7.099, 19.408], [2.494, 2.266, 23.441], [7.74, 2.226, 21.481], [1.71, 2.684, 17.368], [0.997, 2.263, 19.295], [5.998, 7.516, 23.434], [7.744, 0.974, 23.065], [4.246, 10.001, 21.678], [2.495, 3.634, 21.965], [7.688, 8.564, 18.072], [5.951, 0.94, 19.543], [2.589, 3.409, 19.86], [7.304, 6.186, 17.323], [5.995, 8.887, 21.962], [9.494, 8.89, 21.951], [3.269, 1.924, 16.303], [4.134, 7.182, 19.284], [7.427, 3.416, 17.69], [4.246, 6.22, 23.062], [2.489, 7.518, 23.432], [9.488, 2.27, 23.443], [7.741, 7.475, 21.472], [2.417, 9.958, 18.239], [0.812, 8.452, 17.772], [9.496, 5.081, 23.485], [4.244, 4.749, 21.672], [7.99, 0.624, 18.135], [9.496, 7.521, 23.422], [5.922, 9.872, 18.226], [4.242, 2.222, 21.482], [2.494, 8.887, 21.957], [2.586, 0.898, 19.631], [9.446, 7.045, 15.148], [2.326, 6.169, 19.269], [5.918, 8.617, 19.818], [9.463, 9.749, 18.034], [9.496, -0.174, 23.482], [5.996, 5.074, 23.485], [9.504, 6.153, 19.174], [2.272, 0.12, 16.245], [7.631, 2.239, 19.276], [2.491, -0.176, 23.486], [9.039, 9.407, 16.093], [7.745, 4.753, 21.669], [0.748, 7.475, 21.468], [5.992, 2.267, 23.436], [9.493, 3.638, 21.966], [4.484, 3.193, 17.517], [9.517, 8.696, 19.83], [4.055, 8.733, 15.188], [9.371, 4.266, 11.44], [7.251, 0.897, 15.139], [2.343, 4.87, 17.396], [6.216, 9.311, 16.166], [1.019, 7.041, 16.009], [0.492, 9.891, 15.282], [2.942, 2.703, 14.393], [1.176, 4.815, 14.167], [4.368, 6.002, 17.607], [6.411, 8.907, 11.995], [9.473, 4.575, 17.158]]}, "run_times": ["melt and quench of 2 cells with the learned potential PET-MAD, 64 runs (156 atoms): 1,989 to 6,281 s each on 4 vCPUs (AMD EPYC, Intel Xeon).", "r²SCAN relaxation, 124 runs (156 atoms): 122 to 889 s each on 16 vCPUs (AMD EPYC, Intel Xeon).", "HSE06 single point, 4 runs (156 atoms): 450 to 810 s each on 16 vCPUs (AMD EPYC, Intel Xeon)."]}